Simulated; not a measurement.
{"property": "capture of carriers at a defect's level", "host": "monoclinic HfO₂", "formula": "HfO2", "space_group": "P2_1/c", "defect": "a vacancy of O next to an interstitial H", "symbol": "v_O–H_i", "level": "(+2/+1)", "lies_on": "site 2 of O's 2 kinds (3 Hf at a mean 2.08 Å in the crystal)", "method": "Every value is calculated by DFT, and not measured, in our plane-wave PAW DFT code. Each is under its method's name: the screened hybrid HSE06; DD-r²SCAN, which is r²SCAN with a share of 1/ε∞ = 0.22 of unscreened exact exchange; the middle-range hybrid HISS; or plain r²SCAN, whose gap is too narrow. The cell has 144 sites, on r²SCAN's lattice, with one mean-value k-point and smooth cutoffs centred on 510 eV (HSE06 and HISS) and 540 eV (DD-r²SCAN and r²SCAN). Each charge's start came from a search of many sites, shapes and spins in r²SCAN and HSE06, on an earlier build. HSE06 relaxed those starts. To find two states that a downhill path joins, one charge's structure is then given the other charge and relaxed. Each method relaxed both states at those spins, and followed each along the line through the minima, with closed shells kept unpolarised. Lower electronic states were searched for at both minima's structures, and not at the other points. The points take a looser SCF tolerance than the default, which moved a test's energy by under 0.2 meV. Where the carrier leaves its orbital on the defect, the difference of the two curves is extended as a straight line. Levels have Kumagai and Oba's correction (Phys. Rev. B 89, 195205), and count from that method's own band edges. The ions beyond the cell are added, as a second vibration that a point charge displaces, to the relaxation energies, Huang–Rhys factors, light, barriers and cross-sections. Cross-sections follow Alkauskas, Yan and Van de Walle (Phys. Rev. B 90, 075202), on each method's anharmonic curves. All take HSE06's electron–phonon coupling with the bands within 26 meV of the edge, uncorrected for the cell's charge, and a point charge's Sommerfeld factor at HSE06's harmonic mean mass. That analysis is by our own code. There is no spin–orbit coupling, dispersion term, vibrational entropy or narrowing of the gap by vibrations.", "lab_check": {"result": "This kind missed most of the marks that were set before it was compared with measurements. Only its levels passed. The figures are HSE06's, mostly for Si, Ge and GaN, and no gate oxide or silicon nitride was checked.", "levels": "Passed in HSE06 and DD-r²SCAN, and missed in the other two. 55 of 57 were found, and missed by 0.13 eV on average (10% of the gap), and by up to 0.67. DD-r²SCAN's missed by 0.13, HISS's by 0.18 and r²SCAN's by 0.28. Differences within a host missed by 0.14 eV, which is 90% of their mean size, though those over 0.2 eV had the right sign in 93% of pairs. The only three in oxides (Ga₂O₃ and ZnO) were all about 0.4 eV too shallow (34 to 71% of their depth). HSE06's gaps of GaN and AlN are 8% too narrow, and the other hybrids' 5 to 16% too wide. Oxides' gaps may be further off.", "relaxation_energies": "Missed. 20 were too large by 0.17 eV on average (53% of the measured mean), as an offset and not a factor, and the other hybrids' were larger still. In GaN about 0.07 eV of that comes from how the measured ones are defined. Changes within a host were good to 28%, and those over 0.1 eV had the right sign in 96% of pairs. Ten phonon energies were 37% too low, largely as they leave out the ions beyond the cell.", "light": "Missed. All 16 energies were too low, by 0.45 eV on average (17%; DD-r²SCAN's missed by 12% and HISS's by 11%) and by up to 1.3 in ZnO, though changes over 0.2 eV within a host all had the right sign. Ten widths in GaN were within 11% on average, but their order was unreliable.", "cross_sections": "Missed badly. 30 of 44 got a value. The 16 that release under three times their relaxation energy were off by a median factor of 10, and by up to 10⁵. The other 14 were off by a median factor of about 6,000, and by up to 10¹⁰ or more, nearly all too low, as were all 7 at attractive centres.", "barriers": "Missed. The cross-sections' own had a value for only 11, which missed by 0.02 eV on average, or as much as their size. Of the 16 classical barriers on the curves, 8 were under 0.1 eV, and the rest were 0.12 to 2.3 eV. So a high barrier or a small cross-section here doesn't show that the real capture is slow."}, "known_error": "A random sample, of 69 levels of 25 defects, was repeated in HSE06 in a cell about twice as large, at one k-point. In gaps over 2 eV the levels moved by 0.3% of the gap on average, the relaxation energies by 1.5% of their mean and the barriers by 5% of theirs. In narrower gaps those were 1.3%, 7% and 27%, the last mostly in a few cases. Cross-sections typically moved under twofold, but at worst by over 10⁵ (in Ge). By the later, fuller set of those repeats, about one in nine distances between the minima, and one in seven Huang–Rhys factors, moved by 10% or more. Searching 26 crossings in all coordinates changed their barriers by about 20% of their mean, and lowered 5 by over 0.1 eV. In a small cell, VASP's HSE06 repeated 172 sums of the two relaxation energies to 0.3% of their mean in the wider gaps, and to 0.5% in the narrower. In one more it ended in another electronic state, and was 55% higher. A barrier that rests on an extended curve is rough. Searching 61 defects again, with three times the random moves, found a lower state at 7 of their 183 stable charges (4%).", "definitions": "Q is the mass-weighted distance along the straight line from the higher charge's minimum (x = 0) to the lower's (x = 1). A charge's relaxation energy is its energy at the other's structure above its own minimum. Its phonon energy is from the cell's curvature along Q about that minimum, and its Huang–Rhys factor counts the phonons in its relaxation. A barrier on the curves is the least classical energy at which the two states meet, with the carrier at its band's edge. Tunnelling or a crossing off the line can make a real activation energy far lower, and a repulsive centre's field adds to it. Marcus's is (released − λ)²/4λ, for the mean relaxation energy λ, where the two are within twofold. A capture is inverted if it releases more than the final charge's relaxation energy. Light's energies are vertical ones, between the level and that band's edge. They're given where they lie in the gap and both charges keep the carrier on the defect, and don't show that it glows. A width is at half height, for a Gaussian. It takes one vibration along the line for all those in the cell, and so is narrower than they would give wherever soft and stiff ones both take part. A cross-section is for direct capture by many phonons alone, into one final structure, and is the coefficient over √(3kT/m), with the density-of-states mass. It leaves out capture through excited or hydrogen-like states, other vibrations, Auger capture and light, so a real one can be far larger. The carrier is taken to be in its band, though many oxides trap holes by themselves. A host's atom between the sites, with an empty site beside it, has sometimes just swung aside by about 1 Å, with its bonds whole. A small v is a vacancy.", "notes_with_values_in_HSE06_unless_they_name_another_method": ["In this host HSE06 traps a hole with no defect, about 0.11 eV from its band's edge. So a defect binds one only by as much as its level is deeper than that.", "Some of these results are doubtful; see the notes after them."], "band_gap_eV": {"HSE06": 5.72, "DD-r²SCAN": 6.58, "HISS": 6.58, "r²SCAN": 4.59}, "level_above_valence_band_eV": {"HSE06": 3.99, "DD-r²SCAN": 4.5, "HISS": 4.62, "r²SCAN": 3.26}, "distance_between_the_minima_u½Å": {"HSE06": 3.37, "DD-r²SCAN": 3.33, "HISS": 3.37, "r²SCAN": 3.28}, "longest_move_of_an_atom_Å": {"HSE06": 0.16, "DD-r²SCAN": 0.16, "HISS": 0.16, "r²SCAN": 0.16}, "part_of_each_relaxation_energy_from_ions_beyond_the_cell_eV": 0.28, "states": [{"charge": 2, "net_spin_μB": 1, "structure_in_HSE06": "One H lies between the sites, with 1 O at 0.97 Å. A 3-fold site of O is empty, 2.64 Å from the H.", "relaxation_energy_eV": {"HSE06": 1.08, "DD-r²SCAN": 1.1, "HISS": 1.14, "r²SCAN": 1.01}, "phonon_energy_meV": {"HSE06": 25, "DD-r²SCAN": 25, "HISS": 25, "r²SCAN": 24}, "Huang_Rhys_factor": {"HSE06": 36.0, "DD-r²SCAN": 36.0, "HISS": 37.0, "r²SCAN": 33.0}}, {"charge": 1, "net_spin_μB": 0, "structure_in_HSE06": "One H lies between the sites, with 1 O at 0.97 Å. A 3-fold site of O is empty, 2.65 Å from the H.", "relaxation_energy_eV": {"HSE06": 1.0, "DD-r²SCAN": 1.03, "HISS": 1.07, "r²SCAN": 0.92}, "phonon_energy_meV": {"HSE06": 23, "DD-r²SCAN": 24, "HISS": 24, "r²SCAN": 23}, "Huang_Rhys_factor": {"HSE06": 34.0, "DD-r²SCAN": 34.0, "HISS": 36.0, "r²SCAN": 31.0}}], "electron_capture": {"reaction": "v_O–H_i(+2) + e⁻ → v_O–H_i(+1)", "centre": "attractive", "energy_released_eV": {"HSE06": 1.73, "DD-r²SCAN": 2.08, "HISS": 1.95, "r²SCAN": 1.33}, "barrier_on_the_curves_eV": {"r²SCAN": 0.06}, "Marcus's_barrier_eV": {"HSE06": 0.11, "DD-r²SCAN": 0.25, "HISS": 0.16, "r²SCAN": 0.04}, "emitted_light_eV": {"HSE06": 0.73, "DD-r²SCAN": 1.05, "HISS": 0.88, "r²SCAN": 0.41}, "its_width_at_0_K_eV": {"HSE06": 0.46, "DD-r²SCAN": 0.47, "HISS": 0.48}, "absorbed_light_that_frees_the_carrier_eV": {"HSE06": 2.81, "DD-r²SCAN": 3.18, "HISS": 3.09, "r²SCAN": 2.33}, "doubts_on_the_cross_section": "An attractive centre often captures much faster through its hydrogen-like states.", "direct_multiphonon_cross_section_at_300_K_cm²": {"HSE06": 2.3e-16, "DD-r²SCAN": 5.6e-18, "HISS": 5.6e-17, "r²SCAN": 2.6e-15}, "its_range_among_the_hybrids_in_decades": 1.6, "in_HSE06": {"coupling_eV_per_u½Å": 0.0039, "coupling_taken_at": "v_O–H_i(+1)", "Sommerfeld_factor_at_300_K": 21.0, "coefficient_at_300_K_cm³_per_s": 2.1e-09, "cross_section_cm²": {"150 K": 1.8e-16, "450 K": 3.2e-16}, "its_activation_energy_near_300_K_eV": 0.02}}, "hole_capture": {"reaction": "v_O–H_i(+1) + h⁺ → v_O–H_i(+2)", "centre": "repulsive", "energy_released_eV": {"HSE06": 3.99, "DD-r²SCAN": 4.5, "HISS": 4.62, "r²SCAN": 3.26}, "barrier_on_the_curves_eV": {"DD-r²SCAN": "over 2.5", "HISS": "over 2.5"}, "Marcus's_barrier_eV": {"HSE06": 2.1, "DD-r²SCAN": "over 2.5", "HISS": "over 2.5", "r²SCAN": 1.37}, "emitted_light_eV": {"HSE06": 2.91, "DD-r²SCAN": 3.41, "HISS": 3.48, "r²SCAN": 2.25}, "its_width_at_0_K_eV": {"HSE06": 0.49, "DD-r²SCAN": 0.49, "HISS": 0.5, "r²SCAN": 0.48}, "absorbed_light_that_frees_the_carrier_eV": {"HSE06": 4.99, "DD-r²SCAN": 5.53, "HISS": 5.69, "r²SCAN": 4.17}, "doubts_on_the_cross_section": "In HSE06 the capture releases over three times its relaxation energy, where one vibration gives far too little, and other routes usually take over. The coupling along the line is very weak, as it is where symmetry forbids it, so other vibrations, or a band just past the edge, may carry the capture.", "direct_multiphonon_cross_section_at_300_K_cm²": {"HSE06": "under 1e-24", "DD-r²SCAN": "under 1e-24", "HISS": "under 1e-24", "r²SCAN": "under 1e-24"}, "in_HSE06": {"coupling_eV_per_u½Å": 0.0026, "coupling_taken_at": "v_O–H_i(+2)", "Sommerfeld_factor_at_300_K": 0.0014}}, "agreement_between_methods": {"the_level_lies": {"in the gap's upper half": "HSE06, DD-r²SCAN, HISS and r²SCAN"}, "the_lower_barrier_on_the_curves_is": {"the electron's": "HSE06, DD-r²SCAN, HISS and r²SCAN"}, "the_electron's_capture_is": {"inverted": "HSE06, DD-r²SCAN, HISS and r²SCAN"}, "the_hole's_capture_is": {"inverted": "HSE06, DD-r²SCAN, HISS and r²SCAN"}, "range_of_λ_among_the_hybrids_as_percent_of_its_mean": 6}, "atoms_in_HSE06": {"orbital_that_takes_the_carrier": "By Löwdin's projections at x = 0.5 and one k-point, which can make like atoms differ, it has 28% on Hf1 (mostly d), 25% on Hf2 (mostly d) and 23% on Hf3 (mostly d), and 2% on the half of the atoms that is furthest from the defect.", "bonds_and_near_distances_that_change_most_Å_from_+2_to_+1": ["Hf2–Hf1 4.090 → 3.813", "Hf3–Hf2 3.612 → 3.397", "Hf2–O12 2.101 → 2.283", "Hf3–Hf1 3.441 → 3.289", "O10–Hf1 2.190 → 2.292", "O9–Hf1 2.086 → 2.167", "Hf3–O11 2.046 → 2.116", "Hf6–O4 2.246 → 2.179", "Hf5–O1 2.350 → 2.291"], "shortest_distances_between_a_vacancy's_neighbours_Å": ["Hf–Hf 3.44 → 3.29 (3.31 in the perfect crystal)", "Hf–Hf 3.61 → 3.40 (3.41 in the perfect crystal)", "Hf–Hf 4.09 → 3.81 (3.91 in the perfect crystal)"], "columns": "atom | place at x = 0, in Å from the defect's middle | move to x = 1, in Å | moments at x = 0 and 1, in μB | Bader charges likewise", "nearest_atoms": ["H1 | 0.01 0.89 0.98 | -0.03 -0.01 0.01 | 0.01 0.00 | 0.60 0.60", "O1 | -0.37 0.11 1.41 | -0.01 0.01 0.07 | 0.02 0.00 | -1.35 -1.35", "O2 | -0.99 2.52 0.65 | 0.00 0.00 0.00 | 0.00 0.00 | -1.37 -1.37", "Hf1 | -1.82 -2.00 -1.26 | 0.12 0.06 0.02 | 0.28 0.00 | 2.47 2.38", "Hf2 | 1.23 0.69 -1.75 | -0.09 -0.12 0.06 | 0.21 0.00 | 2.62 2.35", "Hf3 | 0.81 -1.67 0.95 | -0.01 0.05 -0.07 | 0.21 0.00 | 2.59 2.35", "O3 | 1.35 2.15 2.32 | 0.00 0.01 0.01 | 0.00 0.00 | -1.41 -1.41", "O4 | 2.13 -0.42 -0.11 | 0.11 0.00 0.04 | 0.04 0.00 | -1.45 -1.43", "Hf4 | -2.32 1.10 1.36 | -0.01 0.01 0.01 | 0.01 0.00 | 2.77 2.76", "O5 | -0.99 -2.52 0.63 | 0.00 -0.01 0.03 | 0.03 0.00 | -1.39 -1.38", "O6 | 1.81 2.10 -0.27 | -0.03 -0.03 0.00 | 0.00 0.00 | -1.41 -1.41", "Hf5 | 0.31 0.67 3.59 | 0.00 0.00 0.00 | 0.00 0.00 | 2.77 2.77", "O7 | 0.37 -0.12 -3.48 | 0.01 0.04 -0.05 | 0.03 0.00 | -1.38 -1.38", "O8 | -0.54 -3.40 -1.97 | -0.01 -0.05 0.01 | 0.01 0.00 | -1.37 -1.37", "Hf6 | 2.95 1.06 1.36 | 0.00 -0.01 0.00 | 0.01 0.00 | 2.77 2.77", "O9 | -3.29 -3.09 -0.27 | 0.02 0.02 0.00 | 0.01 0.00 | -1.39 -1.40", "O10 | -2.88 -3.02 -2.87 | 0.01 0.01 -0.01 | 0.01 0.00 | -1.40 -1.41", "O11 | 1.40 -3.04 2.35 | 0.00 0.00 -0.01 | 0.01 0.00 | -1.39 -1.40", "O12 | 2.23 2.15 -2.89 | 0.02 0.02 0.00 | 0.01 0.00 | -1.39 -1.40"]}, "curves_in_HSE06": {"columns": "x | Q in u½Å | the cell's energy in eV above its own minimum, of v_O–H_i(+2) | of v_O–H_i(+1). Brackets mark a point that the curve leaves out, as one charge's electrons are changing their state there or before it, and a dash one that wasn't obtained.", "points": ["-1.70 | -5.74 | 2.601 | –", "-1.27 | -4.27 | 1.411 | (3.243)", "-0.84 | -2.84 | 0.609 | (2.303)", "-0.42 | -1.40 | 0.145 | 1.408", "0.00 | 0.00 | 0.000 | 0.717", "0.25 | 0.84 | 0.051 | 0.407", "0.50 | 1.68 | 0.201 | 0.183", "0.75 | 2.53 | 0.449 | 0.046", "1.00 | 3.37 | 0.793 | 0.000", "1.44 | 4.84 | 1.623 | 0.145", "1.88 | 6.35 | 2.782 | 0.608", "2.33 | 7.85 | 4.251 | 1.410", "2.79 | 9.40 | 6.090 | 2.612"]}, "host_crystal": {"primitive_cell_Å": ["5.1136 0.0000 -0.0068", "0.0000 5.1816 0.0000", "-0.8647 0.0000 5.2237"], "supercell_matrix": [[-1, 2, -1], [1, 2, 1], [2, -1, -1]], "nearest_image_Å": 12.4, "means_over_directions_in_r²SCAN": {"optical_permittivity": 4.55, "static_permittivity": 17.6, "mean_longitudinal_optical_phonon_meV": 83}, "masses_of_one_band_and_valley_in_HSE06": {"electron": {"density_of_states": 1.6, "harmonic_mean": 1.3}, "hole": {"density_of_states": 3.1, "harmonic_mean": 2.7}}}, "notes_on_the_results": {"notes_with_values_in_HSE06_unless_they_name_another_method": ["v_O–H_i(+2) is never the lowest charge (a negative U), by at least 1.27 eV: +3 and +1 are equal at 2.27 eV from the valence band's edge.", "This v_O–H_i(+1) lies 3.00 eV above the lowest that was found at that charge, and so is metastable. The level between the two charges' lowest states is at 1.00 eV from the valence band's edge.", "In the search for starts this pair at +2 lay above its separated parts at every Fermi level, so there it isn't bound, and would last only while they can't move."]}, "run_times": ["HSE06 relaxation and search for lower electronic states in our DFT code, 4 runs (144 atoms): 30 to 87 s each on one H100.", "HSE06 in our DFT code: both charges' relaxations, the points of both curves, and the searches for lower electronic states (144 atoms): 228 s on one H100.", "HSE06 relaxation of the perfect supercell, and band edges in the primitive cell, in our DFT code (144 atoms): 19 s on one H200.", "HSE06 electron–phonon couplings with the band edges in our DFT code (144 atoms): 153 s on one H100.", "DD-r²SCAN in our DFT code: both charges' relaxations, the points of both curves, and the searches for lower electronic states (144 atoms): 277 s on one H100.", "DD-r²SCAN relaxation of the perfect supercell, and band edges in the primitive cell, in our DFT code (144 atoms): 17 s on one H200.", "HISS in our DFT code: both charges' relaxations, the points of both curves, and the searches for lower electronic states (144 atoms): 276 s on one H100.", "HISS relaxation of the perfect supercell, and band edges in the primitive cell, in our DFT code (144 atoms): 49 s on one H200.", "r²SCAN in our DFT code: both charges' relaxations, the points of both curves, and the searches for lower electronic states (144 atoms): 1,473 s on 32 vCPUs (AMD EPYC 9755).", "r²SCAN relaxation of the perfect supercell, and band edges in the primitive cell, in our DFT code (144 atoms): 20 s on 32 vCPUs (AMD EPYC)."]}